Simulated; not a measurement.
{"formula": "MnFe2Rh", "space_group": "I-4m2", "property": "relaxed structure and formation energy", "method": {"name": "r²SCAN", "program": "dft", "known_error": "On magnetic metals in our tests, it missed measured formation enthalpies by 0.08 eV per atom and volumes by 2% on average. Its competing phases and elements may have used any of our builds. Put on one zero, their energies agreed within 0.13 meV per atom in nine of ten, but about one magnetic run in fifty ended in another state."}, "notes": ["A learned potential took the relaxation's first steps, and DFT finished it. No distortion of lower symmetry was looked for, except any that an order of spins or orbitals brings, so the crystal may be unstable against one.", "The hull is built from a list of measured and predicted phases of these elements, in the same method. Most of those were relaxed by a learned potential and then loosely by DFT, which in a few left the potential's cell as it was.", "In our tests the cohesive energies of 22 transition metals missed by 0.4 eV per atom on average, and a compound carries its elements' errors in proportion.", "The states at the Fermi level are averaged over about 0.1 eV.", "A label such as Fe1 counts that element's sites, in the structure's order.", "The formation energy is relative to antiferromagnetic δ-Mn (lower in r²SCAN than its usual form), ferromagnetic bcc Fe and fcc Rh.", "Our list of phases has no other structure of this formula, so none was compared.", "r²SCAN puts the magnetic metals Cr, Fe and Co too low in energy beside many of their compounds, so one that has been made can seem unstable, most of all where that element is among its competing phases. In our tests, the formation energies of CoSb, Co₂P, Zr₂Co, HfCo₂, FeGe, FeSi and Cr₃Si lay about 0.1 to 0.2 eV per atom above measured ones, but those of Pt's alloys with Cr or Fe (CrPt₃, FePt, FePt₃ and Fe₃Pt) lay about as far below.", "r²SCAN can give a metal moments that are too large, or that the real one lacks, and can choose the wrong order."], "structure": {"cell": {"a": 3.78, "c": 7.237}, "sites": [["Mn", "2a", 0, 0, 0], ["Fe", "2b", 0, 0, 0.5], ["Fe", "2c", 0, 0.5, 0.25], ["Rh", "2d", 0, 0.5, 0.75]], "relaxed_in": "r²SCAN", "before_relaxation": {"source": "a calculated one from the Alexandria database", "space_group": "I-4m2", "cell": {"a": 3.708, "c": 7.282}, "sites": [["Mn", "2a", 0, 0, 0], ["Fe", "2b", 0, 0, 0.5], ["Fe", "2c", 0, 0.5, 0.25], ["Rh", "2d", 0, 0.5, 0.75]]}}, "values": {"formation_energy_eV_per_atom": -0.071, "energy_above_hull_meV_per_atom": 157, "cohesive_energy_eV_per_atom": 4.57, "band_gap_eV": 0.0, "states_at_fermi_level_per_eV_per_atom": 0.93, "unenhanced_sommerfeld_coefficient_mJ_per_K2_per_mol_of_atoms": 2.2, "density_g_per_cm3": 8.66, "volume_Å3_per_atom": 12.92, "magnetic_order": "ferrimagnetic", "kind_of_order_is_decided_in_this_method": true, "net_moment_μB_per_formula_unit": 2.26, "dimensions_of_bonding": 3, "is_polar": false, "nearest_neighbours_Å": {"Fe–Fe": 2.62, "Mn–Fe": 2.62, "Mn–Rh": 2.62}, "neighbours": {"Mn": "8 Fe (4 at 2.62 and 4 at 2.67 Å) and 4 Rh at 2.62 Å [cuboctahedron]", "Fe1": "4 Fe at 2.62 Å, 4 Rh at 2.62 Å and 4 Mn at 2.67 Å [cuboctahedron]", "Fe2": "4 Mn at 2.62 Å, 4 Fe at 2.62 Å and 4 Rh at 2.67 Å [cuboctahedron]", "Rh": "4 Mn at 2.62 Å and 8 Fe (4 at 2.62 and 4 at 2.67 Å) [cuboctahedron]"}, "shortest_distances_of_other_pairs_Å": {"Mn–Mn": 3.78, "Rh–Rh": 3.78}, "lowest_mixture_of_other_formulas": [{"formula": "Fe3Rh", "space_group": "P4/mmm", "share_of_atoms": 0.5, "formation_energy_eV_per_atom": -0.165, "structure_is_from": "Alexandria"}, {"formula": "Mn2Rh", "space_group": "Cmcm", "share_of_atoms": 0.375, "formation_energy_eV_per_atom": -0.39, "structure_is_from": "Alexandria"}, {"formula": "Fe", "share_of_atoms": 0.125}], "energy_above_that_mixture_meV_per_atom": 157}, "run_times": {"relaxation_and_ground_state": ["The learned potential PET-OMat, first guess at the structure, which DFT may not use (4 atoms): 9 s on 4 vCPUs (AMD EPYC).", "r²SCAN single point, 13 runs (spin-polarised): from 8 s (4 atoms, 200 k-points) to 26 s (8 atoms, 432 k-points, light settings) on 4 vCPUs, summing to 3.1 min.", "r²SCAN single point, 6 runs (8 atoms, spin-polarised, light settings): from 6 s to 13 s (both of those: 512 k-points) on 16 vCPUs, summing to 61 s.", "r²SCAN relaxation, 2 runs (4 atoms, 800 k-points, spin-polarised): 21 s (9 steps) and 35 s (8 steps) on 4 vCPUs.", "r²SCAN relaxation, 7 runs (spin-polarised): from 13 s (8 atoms, 384 k-points, 6 steps) to 45 s (8 atoms, 384 k-points, 9 steps) on 16 vCPUs, summing to 2.9 min.", "r²SCAN single point, 2 runs (4 atoms, 864 k-points, spin-polarised, light settings): 24 to 54 s each on 4 vCPUs.", "r²SCAN single point with band energies (4 atoms, 3,888 k-points, bands at 336 k-points, spin-polarised): 10 s on 16 vCPUs (AMD EPYC).", "Together these used 87 vCPU-minutes."]}}